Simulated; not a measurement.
{"formula": "Sr5Al2Sb6", "space_group": "Pnma", "property": "orbital make-up of the electronic states", "method": {"name": "r²SCAN+rVV10, with Löwdin's projections of the states", "program": "our DFT code", "known_error": "In our tests on 61 crystals, our DFT code and VASP agreed within 0.05 eV on a centre and 1 point on a share nine times in ten, but another choice of orbitals often changes a share by 10 to 60% of itself, and typically moves a centre by 0.1 eV, or by 0.3 for an early metal's d and 0.7 for a metal's p."}, "notes": ["Our DFT code projects the states on free atoms' orbitals, made orthogonal by Löwdin's method, and our own script averages over energy, so counts and shares are approximate.", "A shell's centre is the mean energy of the middle 80% of its filled states, over all its element's atoms, and its marks are the means around their 10% and 90% points. Its count includes its share of the bonds, so a formally empty shell has one too.", "Energies are from the valence-band top, and states are counted down to −17 eV. A shell may have gaps between its marks, so its centre is a mean and needn't be a level. Weight in a distant band can pull a mark far out, and the centre too.", "The shares of the highest filled and the lowest empty state are means over any states that are degenerate with them. Those within 0.3 eV can differ, since a flatter band nearby can outweigh that state.", "The rest of the states lies in shells that aren't named, such as most elements' outer s, or in no orbital, as between the atoms. Most metals' empty p shells aren't projected on, so their neighbours' counts and shares take in part of that weight.", "The empty d shell of Sr is projected on for the shares, and not for the counts.", "The d shell of Sr is wide enough to take in part of the neighbours' states, so its weight in the filled states can be too high.", "These states are calculated without spin–orbit coupling, which would split Sb 5p.", "The remaining notes are on the crystal's structure and ground state.", "Without spin–orbit coupling, a narrow gap in r²SCAN+rVV10 of a compound of Sb, Te, Hg or Tl can be too wide as well as too narrow."], "values": {"filled_shells": {"Al 3p": {"electrons_per_atom": 2.0, "centre_eV": null, "lower_mark_eV": null, "upper_mark_eV": -1.4}, "Sb 5s": {"electrons_per_atom": 1.7, "centre_eV": -8.87, "lower_mark_eV": -10.1, "upper_mark_eV": -5.5}, "Sb 5p": {"electrons_per_atom": 4.3, "centre_eV": -1.91, "lower_mark_eV": -4.0, "upper_mark_eV": -0.7}}, "shares_within_0.3_eV_of_the_valence_band_top_percent": {"Sb 5p": 81, "Sr 4d": 13, "Al 3p": 2, "Sb 5s": 1, "the rest": 4}, "shares_within_0.3_eV_of_the_conduction_band_bottom_percent": {"Sr 4d": 45, "Sb 5p": 25, "Al 3p": 6, "Sb 5s": 4, "the rest": 20}, "shares_of_the_highest_filled_state_percent": {"Sb 5p": 86, "Sr 4d": 8, "Al 3p": 1, "Sb 5s": 1, "the rest": 4}, "shares_of_the_lowest_empty_state_percent": {"Sr 4d": 36, "Sb 5p": 33, "Al 3p": 8, "Sb 5s": 5, "the rest": 19}}, "structure": {"cell": {"a": 12.142, "b": 10.366, "c": 13.404}, "sites": [["Sr", "4c", 0.1618, 0.25, 0.1862], ["Sr", "8d", 0.0804, 0.0257, 0.763], ["Sr", "8d", 0.1688, 0.0212, 0.4648], ["Al", "4c", 0.3114, 0.25, 0.799], ["Al", "4c", 0.4216, 0.25, 0.5665], ["Sb", "4c", 0.1491, 0.25, 0.9359], ["Sb", "4c", 0.3549, 0.25, 0.3779], ["Sb", "4c", 0.4542, 0.25, 0.1213], ["Sb", "4c", 0.5018, 0.25, 0.9095], ["Sb", "8d", 0.1731, 0.5557, 0.1703]], "relaxed_in": "r²SCAN+rVV10", "starting_structure": "a calculated one from the Materials Project"}, "ground_state": {"method": "r²SCAN+rVV10", "program": "our DFT code", "energy_above_hull_meV_per_atom": 0, "magnetic_order": "none"}, "notes_on_the_results": {"notes": ["Part of Al 3p lies far down, among the s bands, which pull its lower mark down to −9.2 eV, and can pull its centre too, which comes out at −4.24 eV, so neither is given as a value."]}, "run_times": {"this_property": ["Our DFT code, r²SCAN+rVV10 single point with density of states, 2 runs (52 atoms, 3×3×3 k-mesh, 150-point k-mesh for the density of states): 8.7 to 9.2 min each on 16 vCPUs (AMD EPYC).", "Of these, the runs added for the analysis of the shells (methods run: r²SCAN+rVV10) used 2.3 vCPU-hours.", "Of these, the runs added for the analysis of the band edges (methods run: r²SCAN+rVV10) used 2.5 vCPU-hours.", "A calculation may also rest on runs that weren't added for it."]}}